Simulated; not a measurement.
{"formula": "Hg3AsS4Cl", "space_group": "P6_3mc", "property": "relaxed structure and ground state", "method": {"name": "r²SCANh", "program": "dft", "in_general": "The crystal is relaxed with density functional theory in a plane-wave PAW code, using r²SCANh, a hybrid of r²SCAN with a tenth of exact exchange, with spin. DFT starts from a learned potential's guess (PET-MAD or PET-OMat) where that lies near the starting structure, and from the starting structure too where the guess goes far. A few collinear magnetic orders are tried wherever a moment survives, and the relaxation keeps the starting symmetry unless such an order lowers it. All this is at 0 K, for perfectly ordered crystals, without zero-point energy, spin–orbit coupling, a Hubbard U or long-range dispersion forces. Here r²SCAN relaxes each crystal first and searches its magnetic orders. r²SCANh then relaxes it again on a coarser k-mesh, and its energy is corrected to the usual mesh by the change that r²SCAN shows between the two. That leaves an error of about 2 meV per atom in an insulator, and up to 20 in a metal. Where both functionals give a crystal no moments and a gap of over 0.15 eV, and r²SCAN shows that the coarser mesh displaces its structure, that is corrected in the same way."}, "values": {"volume_Å3_per_atom": 25.07, "density_g_per_cm3": 6.18, "formation_energy_eV_per_atom": -0.343, "band_gap_eV": 2.33, "least_direct_gap_eV": 2.72, "magnetic_order": "none"}, "structure": {"cell": {"a": 7.492, "c": 9.284}, "sites": [["Hg", "6c", 0.4968, 0.5032, 0], ["As", "2a", 0, 0, 0.0165], ["S", "2b", "1/3", "2/3", 0.1335], ["S", "6c", 0.1486, 0.8514, 0.3863], ["Cl", "2b", "1/3", "2/3", 0.7105]], "relaxed_in": "r²SCANh", "starting_structure": "a measured one from the Crystallography Open Database", "before_relaxation": {"space_group": "P6_3mc", "cell": {"a": 7.431, "c": 9.003}, "sites": [["Hg", "6c", 0.4959, 0.5041, 0], ["As", "2a", 0, 0, 0.0227], ["S", "2b", "1/3", "2/3", 0.1387], ["S", "6c", 0.1486, 0.8514, 0.3859], ["Cl", "2b", "1/3", "2/3", 0.7193]]}}, "measured": ["Measured at an unlisted temperature: a = 7.431 Å and c = 9.003 Å (Inorganic Chemistry, 2000; COD 4321633). The relaxed volume is 4.8% larger. In the measured cell, the relaxed fractional coordinates put every atom within 0.06 Å of its measured place."], "notes_on_the_results": {"notes": ["Relaxed Hg₃AsS₄Cl: space group P6_3mc, 18 atoms in the primitive cell, 25.07 Å³ per atom, 6.18 g/cm³", "Neighbours: Hg has 3 S (1 at 2.46 and 2 at 2.54 Å) and 2 Cl at 2.95 and 3.42 Å. As has 3 S at 2.28 Å [AsS₃ trigonal pyramid]. S1 has 3 Hg at 2.46 Å. S2 has 1 As at 2.28 Å and 2 Hg at 2.54 Å. Cl has 6 Hg (3 at 2.95 and 3 at 3.42 Å). The shortest Hg–Hg distance is 3.68 Å and Hg–As 3.75 Å.", "The strongest bonds, judged by their lengths, form layers, and the shortest contact between those is S–S at 3.35 Å.", "Formation energy: −0.343 eV per atom, from bcc Hg (space group Im-3m; r²SCANh puts this form 12 meV per atom lower than α-Hg), grey As (space group R-3m), orthorhombic S₈ (space group Fddd) and Cl₂ molecules.", "Magnetism: no moments.", "r²SCAN had relaxed the crystal to 25.14 Å³ per atom.", "Band gap (r²SCANh): 2.33 eV, indirect, from K to a point near k = (0, 0, 0.2). The least direct gap is 2.72 eV, at a point near k = (0.03, 0.03, 0). On this structure r²SCAN's gap is 1.77 eV, and its least direct gap is 2.14 eV. Here k is in the reciprocal axes of the conventional cell."]}, "run_times": {"this_calculation": ["The learned potential PET-MAD, first guess at the structure, which DFT may not use (18 atoms): 10 s on 4 vCPUs (AMD EPYC).", "r²SCAN single point, 3 runs (18 atoms): from 10 s (18 k-points) to 18 s (100 k-points) on 4 vCPUs (AMD EPYC), summing to 46 s.", "r²SCAN relaxation (18 atoms, 3×3×3 k-mesh, 6 steps): 17 s on 4 vCPUs (AMD EPYC).", "r²SCAN relaxation (18 atoms, 100 k-points, 2 steps): 10 s on 16 vCPUs (AMD EPYC).", "r²SCANh relaxation (18 atoms, 18 k-points, 5 steps): 1.7 min on 16 vCPUs (Intel Xeon).", "r²SCAN single point with band energies (18 atoms, 3×3×3 k-mesh, bands at 35 k-points): 10 s on 16 vCPUs (AMD EPYC).", "r²SCAN single point with band energies, 2 runs (18 atoms, 3×3×3 k-mesh): 22 s (bands at 14 k-points) and 24 s (bands at 12 k-points) on 4 vCPUs (AMD EPYC).", "r²SCANh single point with band energies (18 atoms, 3×3×3 k-mesh, bands at 2 k-points): 36 s on 16 vCPUs (AMD EPYC).", "Together these used 50 vCPU-minutes."]}}